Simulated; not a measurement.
{"formula": "Ba2CdBiSb", "space_group": "Cmc2_1", "property": "effective masses", "method": {"name": "r²SCAN+rVV10 without spin–orbit coupling or phonons, as the bare bands' conductivity masses, averaged over each edge's carriers at 300 K", "program": "The DFT code and BoltzTraP2 26.3.1"}, "notes": ["A carrier's mass is the harmonic mean over directions.", "The distance to the next band is the least at one k-point, among the states within 0.1 eV of the edge.", "Spin–orbit coupling on its heavy atoms can change the masses markedly.", "The remaining notes are on the crystal's structure and ground state.", "The ground state's two gaps alone don't show whether spin–orbit coupling has inverted the bands.", "Without spin–orbit coupling, the gap in r²SCAN+rVV10 of a compound of Pb, Bi or Po can be far wider than the real one, as it is in PbTe and Bi₂Te₃.", "With spin–orbit coupling a gap in r²SCAN+rVV10 is usually too narrow, unless the bands are inverted, so it needn't be nearer the real one than the gap without."], "caution": "Some of these results are doubtful; see the notes after them.", "structure": {"cell": {"a": 4.944, "b": 18.374, "c": 8.495}, "sites": [["Ba", "4a", 0, 0.0305, 0], ["Ba", "4a", 0, 0.2097, 0.3379], ["Cd", "4a", 0, 0.4086, 0.154], ["Bi", "4a", 0, 0.4325, 0.7905], ["Sb", "4a", 0, 0.1676, 0.7332]], "relaxed_in": "r²SCAN+rVV10", "starting_structure": "a calculated one from the Open Quantum Materials Database"}, "values": {"electron_mass_mₑ": 0.18, "electron_masses_by_direction_mₑ": {"along b": 0.15, "along c": 0.17, "along a": 0.23}, "electron_density_of_states_mass_mₑ": 0.16, "effective_density_of_conduction_states_at_300_K_per_cm3": 1.6e+18, "conduction_bottom_at": "Γ", "distance_to_the_next_conduction_band_eV": 0.66, "hole_mass_mₑ": 0.34, "hole_masses_by_direction_mₑ": {"along a": 0.16, "along b": 0.63, "along c": 0.89}, "hole_density_of_states_mass_mₑ": 0.4, "effective_density_of_valence_states_at_300_K_per_cm3": 6.5e+18, "valence_top_at": "Γ", "distance_to_the_next_valence_band_eV": 0.08}, "ground_state": {"method": "r²SCAN+rVV10", "program": "dft", "energy_above_hull_meV_per_atom": 0, "magnetic_order": "none"}, "notes_on_the_results": {"notes": ["Spin–orbit coupling may invert these bands, which would make these masses false."], "on_the_method": {"known_error": "Spin–orbit coupling takes much of this crystal's gap, so these masses can be far off, which our tests don't cover."}}, "run_times": {"this_property": ["r²SCAN+rVV10 single point with band energies, 6 runs (10 atoms, 60 k-points): from 14 s (bands at 37 k-points) to 58 s (bands at 320 k-points) on 16 vCPUs, summing to 3.2 min.", "BoltzTraP2, band interpolation and Boltzmann transport (10 atoms, 6 bands, 359 irreducible k-points): 8 s on 4 vCPUs (AMD EPYC).", "Together these used 51 vCPU-minutes."]}}